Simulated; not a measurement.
{"formula": "Sc3CSb", "space_group": "Pm-3m", "property": "Bader charges", "method": {"name": "r²SCAN, with Bader's analysis of the density", "program": "our DFT code", "known_error": "In our tests on over 100 crystals, our DFT code's and VASP's mean charges of an element differed by 0.01 e in the median, and by about 0.3 e at most, in perchlorates, where our DFT code's match a calculation with all the electrons."}, "notes": ["A Bader charge is not an oxidation state: in a salt it's usually smaller, and in an alloy it also counts how the atoms share the space.", "Our own script averages the atoms' charges, and gives any maximum of the density on a bond between two like atoms of a non-metal or metalloid to those atoms.", "Electrons between the atoms, as in an electride, count as an atom's unless the density has a maximum there.", "The values leave out spin–orbit coupling."], "structure": {"cell": {"a": 4.513}, "sites": [["Sc", "3c", 0, 0.5, 0.5], ["C", "1b", 0.5, 0.5, 0.5], ["Sb", "1a", 0, 0, 0]], "relaxed_in": "r²SCAN", "starting_structure": "a calculated one, made by putting other elements into a structure from the Materials Project or the Crystallography Open Database and relaxing it with the learned potential PET-OMat"}, "values": {"mean_charges_e": {"Sc": 1.49, "C": -2.38, "Sb": -2.1}, "mean_basin_volumes_Å3": {"Sc": 11.7, "C": 17.6, "Sb": 39.4}}, "ground_state": {"method": "r²SCAN", "program": "our DFT code", "energy_above_hull_meV_per_atom": 0, "magnetic_order": "none"}, "run_times": {"this_property": ["Our DFT code, r²SCAN single point with Bader charges (5 atoms, 11×11×11 k-mesh): 4 s on 4 vCPUs (AMD EPYC)."]}}